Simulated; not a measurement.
{"formula": "In3PO4", "space_group": "P6_3", "property": "point defect", "of": {"defect": "Sn on In's site"}, "method": {"name": "r²SCAN supercell at one k-point, searched from several starting structures in PBEsol, corrected for its size, and set against HSE06's band edges", "program": "VASP 6.6.1, with our DFT code for the band edges and the permittivity, and pydefect 0.10.1 for the correction"}, "notes": ["Charges from +1 to −1 were calculated, in a supercell of 48 atoms whose images lie 9.6 Å apart. There, at one mean-value k-point, away from Γ, VASP relaxed eleven defect structures with PBEsol, and then, with r²SCAN, the best at each charge that the defect held. A relaxation stops, often at its first step in the second functional, once it is predicted to gain under 4 meV more in the first or 8 meV in the second, and that gain is counted. One that runs out of steps may have up to 50 meV left. The size correction (after Kumagai and Oba) uses a static permittivity of 19.4 to 19.8 by axis.", "Only the nearest neighbours are listed, so longer bonds may be left out.", "The remaining notes are on the crystal's structure and ground state.", "The gap of an oxide of Zn, Cd, In or tetravalent Sn in r²SCAN is often half the real one."], "caution": "Some of these results are doubtful; see the notes after them.", "values": {"host_band_gap_eV": 1.18, "stable_charges": null, "transition_levels": [{"charges": "+1/0", "above_valence_band_eV": null, "below_conduction_band_eV": null}, {"charges": "0/-1", "above_valence_band_eV": null, "below_conduction_band_eV": null}], "formation_energy_with_fermi_level_at_valence_band_top_eV": {"+1": 0.37, "0": null, "-1": 1.97}, "formation_energy_with_fermi_level_in_mid_gap_eV": null, "growth_for_these_energies": {"favours_the_defect": "most", "chemical_potentials_from_elements_at_0_K_eV": {"Sn": 0.0, "In": 0.0}, "in_equilibrium_with": ["the phases into which the crystal would decompose, in its place", "elemental In", "elemental Sn"]}, "unpaired_electrons": {"+1": 0, "0": 1, "-1": 0}}, "structure": {"cell": {"a": 8.324, "c": 4.835}, "sites": [["In", "6c", 0.0871, 0.351, 0], ["P", "2b", "1/3", "2/3", 0.5107], ["O", "2b", "1/3", "2/3", 0.1896], ["O", "6c", 0.1319, 0.5513, 0.6177]], "relaxed_in": "r²SCAN", "starting_structure": "a calculated one, made by putting other elements into a structure from the Materials Project or the Crystallography Open Database and relaxing it with the learned potential PET-OMat"}, "ground_state": {"method": "r²SCAN", "program": "our DFT code", "energy_above_hull_meV_per_atom": 51, "magnetic_order": "none"}, "notes_on_the_results": {"notes": ["Aligned by the mean electrostatic potential, HSE06's valence-band top lies 0.13 eV below r²SCAN's, and its conduction-band bottom 0.12 eV above r²SCAN's, whose gap is 0.93 eV with the supercell's settings. Unless it is said below, a deep level stays put while those edges move, so its depth changes by that edge's shift.", "The charges' crossing (+1/−1) lies 0.80 eV above the valence-band top.", "At a charge of +1, it has 3 O at 2.15 to 2.23 Å, where In had 3 O at 2.39 to 2.56 Å. At a charge of −1, it has 2 O at 2.25 Å, where In had 3 O at 2.39 to 2.56 Å (of which 1 O is now 3.31 Å away), and lies 0.6 Å off the site. At a charge of 0 the defect has the localised electron. 30% of its orbital is on one Sn, with 32% in all on two In, up to 4.5 Å away. The Sn's 3 bonds to O, of 2.15 to 2.23 Å, lengthen by between 0.06 and 0.83 Å. The Sn moves 0.60 Å relative to those neighbours.", "These energies put the crystal 51 meV per atom above its competing phases of other formulas, so it is taken as level with them, which narrows the chemical potentials' range or fixes them.", "The following capture's numbers are only for information, and aren't settled, since the energy of one of its two charges isn't. At a charge of 0 the defect can capture a hole from the valence-band top, which frees 0.67 eV. The atoms then move, by 7.4 amu^½ Å in mass-weighted distance, and give 0.61 eV to phonons, so the emission peaks at 0.05 eV. Of that relaxation, 0.19 eV is the correction for the cell's size, mostly for the ions' polarisation beyond it. The motion and its forces are only those within the cell. By the forces that set off that motion, the phonons' mean energy is 25 meV, and so the Huang–Rhys factor is 24. That makes the band 0.29 eV wide at half its height in the cold, and 0.44 eV at 300 K. The two states' parabolas cross 0.00 eV up, which is the classical barrier to capture without light. Any error in HSE06's gap passes into these energies.", "At a charge of 0 the electron is loosely trapped. In our tests such ones came out up to 1.1 eV deeper than in HSE06, so that charge's energy and levels aren't settled. That charge may be the lowest in mid-gap, so the energy there isn't settled.", "These numbers aren't settled, and are only for information. The charges that came out stable are +1, 0 and −1. With the Fermi level at the valence-band top, the formation energy came out at 1.04 eV at a charge of 0. A localised carrier's energy is from an orbital of the distorted cell without it, and moves with its band edge from r²SCAN to HSE06. Counted from the valence-band top, the runs put the level (+1/0) at 0.67 eV and the level (0/−1) at 0.93 eV. In mid-gap the formation energy came out at 0.96 eV.", "O₂ is taken as no richer than at 1000 K and 1 bar, and all else is at 0 K. No growth is in equilibrium with so unstable a crystal. Its own atoms' chemical potentials are on average 0.05 eV higher than those that are used, and one element's may be many times that, which would shift the formation energies, but not the levels."], "on_the_method": {"known_error": "Twenty donors' levels were 0.15 eV from measured ones on average, but the seven deeper than 0.1 eV were 0.4 off and the worst 1.4; formation energies were 0.5 eV off for Schottky and Frenkel pairs, nearly all in halides, and a like calculation of neutral oxygen vacancies was 0.8 eV off."}}, "run_times": {"this_property": ["Our DFT code, r²SCAN single point (16 atoms, 45 k-points): 10 s on 4 vCPUs (Intel Xeon).", "Our DFT code, HSE06 single point with band energies (16 atoms, 96 k-points, bands at 4 k-points): 3.0 min on 16 vCPUs (AMD EPYC).", "Our DFT code, r²SCAN single point with band energies (16 atoms, 96 k-points, bands at 4 k-points): 21 s on 4 vCPUs (AMD EPYC).", "Our DFT code, r²SCAN DFPT Γ-point phonons, permittivity and Born charges with their ground state (16 atoms, 96 k-points, further k-points of its own for the field's response): 85 s on 16 vCPUs (AMD EPYC).", "pydefect, finite-size charge corrections, 13 runs: 2 to 4 s each on 4 vCPUs, summing to 34 s.", "Its runs, timed or not, include those on the perfect crystal, and any on an element, but not those behind its hull of competing phases."]}}